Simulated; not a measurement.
{"what": "The least recoil energy that knocks TiCl off a surface, as in sputtering and in the ion step of plasma atomic layer etching", "surface": "bare TiN(100), then modified (N replaced by 3 Cl: 1 in the cell, or 1.4 per nm²)", "kick": "It's given to the group TiCl, led by its Ti, with ligands that it shared with its neighbours, along the outward normal. All its atoms get the same velocity, whereas a real collision usually hits one. Of a recoil of the Ti alone, only 57% would be the motion of the group as a whole, so its threshold could be quite different.", "series": "Other records change the material, its ending, the modifier, its coverage, the kicked atoms or the angle.", "method": "Born–Oppenheimer molecular dynamics in plane-wave PAW DFT, with r²SCAN in VASP, a cutoff of 400 eV and no dipole correction. It has a shifted 2×2 mesh, Gaussian smearing of 0.2 eV, whose free energy it follows, and the PAW files Cl, N and Ti_pv.", "search": "The kicked atoms are given one common velocity, and the rest start still, at 0 K. Velocity Verlet moves them on VASP's forces, with no thermostat and a time step that keeps each move under about 0.1 Å. As bonds stretch, the electrons are solved again from spin-polarised starts, and a lower state is taken. A trial near the threshold then goes back to about where that state became the lower. The energy that it still gains is added to the outward motion of the kicked atoms and their ligands. A trial ends once the leading atom has turned back, or has come clear, with whatever it carries, by 2.5 Å more than the covalent radii's sum and at least 4 Å, or by 0.8 Å less once it's over the whole slab and pulled by under 0.2 eV/Å. One that does neither in 1.6 ps or 700 steps, or that nears the slab's next image, counts as not leaving. One that is clear counts as leaving if it has energy to spare. That is its kinetic energy along the normal, less the binding that remains and the numerical drift of the total energy, of which a hot molecule, or one with atoms that weren't kicked, is charged only its rise's share. The binding comes from the slab and the fragment calculated apart, each neutral and as it stands. Kicks are tried until one that takes it off and one that doesn't lie within 6%. That assumes that a stronger kick never does less, which can fail where the atom runs into others or can take them with it. Where that seemed likely, a weaker kick was tried too.", "limits": "This is one site and one direction, and counts only the first flight. What leaves is taken to be neutral, and the electrons stay in their lowest state that was found. Their total spin is free to change, which a real flight may be too quick for, and would then cost more. There are no vibrations, which would spread the threshold, and no spin–orbit coupling, which would lower it for a heavy open-shell atom. It isn't the ion energy at which sputtering begins, since an ion passes on only part of its energy, and that has to be turned outwards.", "check_against_measurements": "Three thresholds in r²SCAN were checked against electron-beam damage. A threshold's largest part is the energy to free an atom, which was checked by 24 elements' cohesive energies, without zero-point or spin–orbit terms. In r²SCAN those are a mean of 0.36 eV (6%) off, and the differences between elements 0.51 eV (25%), of which 94% have the right sign. The three thresholds meet the marks that were set beforehand, and those differences miss theirs, of 20%. Neither check has a surface of this sort, so it's unchecked.", "slab": "Ti₃₂Cl₃N₃₁, over 71 Å². The slab was cut from the bulk crystal, with 4 atomic layers. The lowest 2 are held at the bulk's places. The modified layer is the lowest, in r²SCAN+rVV10 in our DFT code, of those that learned potentials proposed after 5,100 trial structures. A plasma leaves a layer that is less ordered, and often thicker. Its lattice is r²SCAN+rVV10's, from our DFT code. Its free atoms were relaxed in r²SCAN in VASP, to a largest force of 0.03 eV/Å.", "threshold_in_r²SCAN": {"eV": 9.51, "between_eV": [9.427, 9.946], "found": "where the spare energy vanishes, by interpolation", "the_Ti_leaves_just_above_it_as": "TiCl₃"}, "the_kicked_atoms": {"about": "In r²SCAN, before the kick. Bonds are judged by distance, up to 1.25 times the covalent radii's sum, but none is counted between a compound's cations, and only one for an H on a non-metal. Bader's charges scatter by about 0.1 e between like atoms.", "kicked_mass_Da": 83.3, "depth_of_the_Ti_under_the_highest_atom_Å": 2.53, "bonds_to_the_rest_Å": {"Ti–N": [2.01, 2.06, 2.1, 2.1], "Cl–Ti": [2.72, 2.72, 2.72]}, "bonds_within_the_group_Å": {"Ti–Cl": [2.72]}, "in_the_way": "Going straight, a kicked Ti would pass 2.92 Å from Cl 63. They're 3.86 Å apart at rest, and their covalent radii sum to 2.62. That atom is carried off too.", "Bader_charges_e": {"the_kicked_Ti": 1.68, "the_whole_group": 0.92, "mean_of_the_atoms_that_hold_it": {"N": -1.7, "Ti": 1.68}}}, "frozen_removal_energy": {"about": "The energy to take the kicked atoms far away with every atom frozen, theirs and the slab's, as single points on the r²SCAN structure. The slab and the free atoms are each neutral, and each the lowest that a few starting spins led to. The other methods start from r²SCAN's electronic states, and only rVV10 has long-range dispersion. Nothing relaxes, so it's more than a desorption energy.", "eV": {"r²SCAN": 9.3, "r²SCAN+rVV10": 9.78, "PBEsol": 10.68, "RPBE": 8.39}, "the_methods": "agree that it costs energy", "spread_eV": 2.3, "spread_%_of_r²SCAN's": 24.7, "moments_in_r²SCAN_μB": {"free TiCl": 3, "the slab that is left": 0.0}}, "trials_in_r²SCAN": [{"kick_eV": 8.571, "outcome": "TiCl₃ comes clear, but would fall back", "after_fs": 362, "steps_calculated": 134, "highest_rise_of_the_group's_centre_Å": 5.55, "kinetic_energy_along_the_normal_eV": 0.09, "binding_that_remains_eV": 0.69, "spare_eV": -0.56, "drift_of_the_total_energy_%_of_the_kick": -1.3}, {"kick_eV": 9.427, "outcome": "TiCl₃ comes clear, but would fall back", "after_fs": 286, "steps_calculated": 107, "highest_rise_of_the_group's_centre_Å": 5.79, "kinetic_energy_along_the_normal_eV": 0.31, "binding_that_remains_eV": 0.45, "spare_eV": -0.05, "gained_by_changes_of_spin_state_eV": 0.01, "drift_of_the_total_energy_%_of_the_kick": -1.7}, {"kick_eV": 9.946, "outcome": "TiCl₃ leaves", "after_fs": 261, "steps_calculated": 104, "highest_rise_of_the_group's_centre_Å": 5.88, "kinetic_energy_along_the_normal_eV": 0.51, "binding_that_remains_eV": 0.38, "spare_eV": 0.27, "drift_of_the_total_energy_%_of_the_kick": -2.1}, {"kick_eV": 12.61, "outcome": "TiCl₃ leaves", "after_fs": 211, "steps_calculated": 95, "highest_rise_of_the_group's_centre_Å": 6.25, "kinetic_energy_along_the_normal_eV": 1.66, "binding_that_remains_eV": 0.62, "spare_eV": 1.21, "gained_by_changes_of_spin_state_eV": 0.02, "drift_of_the_total_energy_%_of_the_kick": -1.8}, {"kick_eV": 13.33, "outcome": "TiCl₃ leaves", "after_fs": 200, "steps_calculated": 94, "highest_rise_of_the_group's_centre_Å": 6.33, "kinetic_energy_along_the_normal_eV": 2.0, "binding_that_remains_eV": 0.77, "spare_eV": 1.36, "gained_by_changes_of_spin_state_eV": 0.02, "drift_of_the_total_energy_%_of_the_kick": -1.3}], "the_slowest_flight_that_left": {"about": "In r²SCAN, after the kick of 9.946 eV. The rise, the kinetic energy and the pull are along the normal, for the centre of mass of the kicked atoms with any ligands that hung on them, less any that have broken away. Their moment is that within the PAW spheres, which hold only part of it.", "columns": ["fs", "rise_Å", "kinetic_energy_eV", "the_cell's_potential_energy_eV", "pull_back_eV_per_Å", "moment_μB"], "rows": [[12.54, 0.58, 8.54, 1.35, 3.22, 0.0], [22.66, 1.02, 7.4, 2.38, 2.43, 1.16], [36.06, 1.55, 5.99, 3.56, 2.72, 1.44], [51.05, 2.07, 4.69, 4.51, 2.04, 1.58], [66.98, 2.57, 3.92, 4.59, 1.18, 1.64], [83.24, 3.05, 3.54, 4.71, 0.71, 1.46], [100.04, 3.52, 3.28, 5.01, 0.21, 1.38], [118.9, 4.04, 3.44, 5.35, -0.5, 1.37], [135.15, 4.5, 3.34, 5.51, 1.09, 1.55], [154.79, 5.01, 2.37, 6.46, 2.58, 1.64], [180.05, 5.5, 1.03, 7.13, 2.83, 1.64]], "hardest_pull_eV_per_Å": 3.3, "at_a_rise_of_Å": 0.5, "as_TiCl₃_comes_clear": {"angle_from_the_normal_deg": 40, "kinetic_energy_of_its_sideways_motion_eV": 0.35, "kinetic_energy_of_its_rotation_and_vibration_eV": 2.27, "kinetic_energy_of_the_slab_eV": 0.46, "largest_move_of_an_atom_of_the_slab_Å": 0.27}}, "tests_of_the_method": {"The frozen removal energy in r²SCAN on a shifted 4×4 mesh": {"eV": 9.35, "difference_eV": 0.05, "difference_%": 0.5}}, "structure": {"about": "In Å, with atoms counted from 0.", "cell": [[8.449, 0.0, 0.0], [0.0, 8.449, 0.0], [0.0, 0.0, 22.8]], "symbols": ["Ti", "Ti", "Ti", "Ti", "Ti", "Ti", "Ti", "Ti", "N", "N", "N", "N", "N", "N", "N", "N", "Ti", "Ti", "Ti", "Ti", "Ti", "Ti", "Ti", "Ti", "N", "N", "N", "N", "N", "N", "N", "N", "Ti", "Ti", "Ti", "Ti", "Ti", "Ti", "Ti", "Ti", "N", "N", "N", "N", "N", "N", "N", "N", "Ti", "Ti", "Ti", "Ti", "Ti", "Ti", "Ti", "Ti", "N", "N", "N", "N", "N", "N", "N", "Cl", "Cl", "Cl"], "positions": [[2.112, 4.224, 2.0], [4.224, 6.336, 2.0], [2.112, 0.0, 2.0], [4.224, 2.112, 2.0], [6.336, 4.224, 2.0], [0.0, 6.336, 2.0], [6.336, 0.0, 2.0], [0.0, 2.112, 2.0], [4.224, 4.224, 2.0], [6.336, 6.336, 2.0], [4.224, 0.0, 2.0], [6.336, 2.112, 2.0], [0.0, 4.224, 2.0], [2.112, 6.336, 2.0], [0.0, 0.0, 2.0], [2.112, 2.112, 2.0], [4.224, 4.224, 4.112], [6.336, 6.336, 4.112], [4.224, 0.0, 4.112], [6.336, 2.112, 4.112], [0.0, 4.224, 4.112], [2.112, 6.336, 4.112], [0.0, 0.0, 4.112], [2.112, 2.112, 4.112], [6.336, 4.224, 4.112], [0.0, 6.336, 4.112], [6.336, 0.0, 4.112], [0.0, 2.112, 4.112], [2.112, 4.224, 4.112], [4.224, 6.336, 4.112], [2.112, 0.0, 4.112], [4.224, 2.112, 4.112], [6.336, 4.224, 6.169], [0.005, 6.31, 6.3], [6.336, 0.0, 6.268], [0.005, 2.139, 6.3], [2.112, 4.224, 6.236], [4.219, 6.31, 6.301], [2.112, 0.0, 6.242], [4.219, 2.139, 6.301], [-0.003, 4.224, 6.259], [2.112, 6.346, 6.285], [0.007, 0.0, 6.257], [2.112, 2.103, 6.285], [4.227, 4.224, 6.259], [6.336, 6.336, 6.268], [4.217, 0.0, 6.257], [6.336, 2.112, 6.268], [0.106, 4.224, 8.314], [2.111, 6.368, 8.544], [0.019, 0.0, 8.288], [2.111, 2.081, 8.544], [4.117, 4.224, 8.315], [6.336, 6.438, 8.313], [4.204, 0.0, 8.288], [6.336, 2.01, 8.313], [2.112, 4.224, 8.335], [4.248, 6.323, 8.409], [2.111, 0.0, 8.336], [4.248, 2.125, 8.409], [-0.026, 6.323, 8.406], [6.336, 0.0, 8.418], [-0.026, 2.125, 8.407], [2.099, 6.358, 10.843], [2.101, 2.09, 10.843], [6.337, 4.224, 9.893]], "held_atoms": [0, 1, 2, 3, 4, 5, 6, 7, 8, 9, 10, 11, 12, 13, 14, 15, 16, 17, 18, 19, 20, 21, 22, 23, 24, 25, 26, 27, 28, 29, 30, 31], "kicked_atoms": [48, 65], "direction_of_the_kick": [0, 0, 1], "moves_of_over_0.2_Å_by_the_end_of_the_trial_at_9.946_eV": {"Ti 48": [1.18, -0.02, 5.54], "Ti 49": [-0.03, -0.03, -0.27], "Ti 51": [-0.03, 0.03, -0.26], "Cl 63": [-0.76, -0.44, 1.74], "Cl 64": [-0.77, 0.46, 1.71], "Cl 65": [4.07, 0.0, 6.34]}}, "run_times": ["r²SCAN relaxation in VASP (66 atoms): 1,089 s on 32 vCPUs (AMD EPYC).", "single point in VASP (r²SCAN), 9 runs (62 to 66 atoms): 169 to 823 s each on 32 vCPUs (AMD EPYC, Intel Xeon).", "single points of a free atom or molecule in VASP, in several spin states (r²SCAN), 6 runs (2 to 4 atoms): 167 to 503 s each on 16 vCPUs (AMD EPYC, Intel Xeon).", "a leg of a r²SCAN trajectory in VASP, 22 runs (66 atoms): 1,600 to 9,113 s each on 32 vCPUs (AMD EPYC, Intel Xeon).", "single points in VASP (r²SCAN, r²SCAN+rVV10, PBEsol, RPBE), 2 runs (64 to 66 atoms): 218 to 350 s each on 32 vCPUs (AMD EPYC, Intel Xeon).", "single points of a free atom or molecule in VASP, in several spin states (r²SCAN, r²SCAN+rVV10, PBEsol, RPBE) (2 atoms): 590 s on 16 vCPUs (Intel Xeon).", "r²SCAN single point in VASP, with Bader's charges by critic2 (66 atoms): 167 s on 32 vCPUs (Intel Xeon)."]}